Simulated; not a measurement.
{"formula": "TlCr2OsO8", "space_group": "Cmmm", "property": "electric field gradients and quadrupole couplings", "method": {"name": "r²SCAN+U (U = 1 eV on Cr)", "program": "dft", "known_error": "These runs use the DFT code's usual PAW data, as the ground state did."}, "notes": ["The gradients are for atoms at rest. Vzz is the tensor's principal value of largest size. A coupling is the size of eQVzz/h, for the isotope's tabulated quadrupole moment Q (Stone, IAEA, INDC(NDS)-0833, 2021). A site's number counts its element's sites in the structure's order.", "Spin–orbit coupling is left out, which can move the gradients at and beside Tl and Os. In our tests it moved some heavy elements' by next to nothing, and Bi's in Bi₂Se₃ by over half.", "We haven't compared a gradient at Tl and Os with measurement, so the known error doesn't cover it.", "The gradient at Os depends on how its open d shell is filled, which spin–orbit coupling, left out here, can change. In our tests on four salts of Fe with nearly degenerate d orbitals, the splittings were mostly 1.6 to 3 times too large.", "The remaining notes are on the crystal's structure and ground state.", "r²SCAN+U can choose the wrong magnetic order, or give one to a crystal that really has none."], "caution": "Some of these results are doubtful; see the notes after them.", "structure": {"cell": {"a": 6.422, "b": 6.486, "c": 6.376}, "sites": [["Tl", "2a", 0, 0, 0], ["Cr", "4l", 0, 0.5, 0.2543], ["Os", "2d", 0, 0, 0.5], ["O", "4g", 0.3231, 0, 0], ["O", "4h", 0.2964, 0, 0.5], ["O", "8n", 0, 0.2043, 0.2899]], "relaxed_in": "r²SCAN+U (U = 1 eV on Cr)", "starting_structure": "a calculated one from the Alexandria database"}, "values": {"sites": {"Tl": {"Vzz_1e21_V_per_m2": -37.6, "asymmetry": 0.67}, "Cr": {"Vzz_1e21_V_per_m2": 3.22, "asymmetry": 0.48, "isotope": "53Cr", "quadrupole_coupling_size_MHz": 11.7, "highest_NQR_line_MHz": 6.06}, "Os": {"Vzz_1e21_V_per_m2": 23.6, "asymmetry": 0.26, "Vzz_axis": "along a (towards a neighbouring O)", "isotope": "189Os", "quadrupole_coupling_size_MHz": 491, "highest_NQR_line_MHz": 248}, "O1": {"Vzz_1e21_V_per_m2": -10.6, "asymmetry": 0.73, "isotope": "17O", "quadrupole_coupling_size_MHz": 6.55, "highest_NQR_line_MHz": 1.81}, "O2": {"Vzz_1e21_V_per_m2": 5.03, "asymmetry": 0.94, "isotope": "17O", "quadrupole_coupling_size_MHz": 3.12, "highest_NQR_line_MHz": 0.832}, "O3": {"Vzz_1e21_V_per_m2": 3.99, "asymmetry": 0.33, "isotope": "17O", "quadrupole_coupling_size_MHz": 2.47, "highest_NQR_line_MHz": 0.725}}}, "ground_state": {"method": "r²SCAN+U", "program": "dft", "energy_above_hull_meV_per_atom": 110, "magnetic_order": "antiferromagnetic"}, "notes_on_the_results": {"notes": ["By Löwdin's projections in the DFT code, Os's d orbitals hold 5.58 electrons, and dxy + dx²−y² − (dxz + dyz)/2 − dz² is +0.22, with z along the axis of Vzz. These counts move charge from anions to cations, so they compare only between sites with like neighbours, and to about 0.03 electron. A positive imbalance makes Vzz more positive, but uneven p orbitals, which aren't counted, often outweigh it.", "At Tl, Cr, O1, O2 and O3, a coarser mesh of k-points may change the gradient by up to a quarter, or by 0.04 × 10²¹ V/m² where it is small.", "The gradients are those of the magnetic state, whose order, uneven filling of the orbitals or slight distortion can give a site a gradient or an asymmetry that the structure's symmetry forbids. Where it makes a site's atoms differ, the largest is given. Vzz runs from +3.80 to +3.99 at O3. An NQR line leaves out the hyperfine field of that order, which would split it.", "Where the asymmetry is near 1, Vzz's sign and axis say little.", "The remaining notes are on the crystal's structure and ground state.", "The electrons with a U may settle in several states, and this is the lowest that a search found in this cell.", "The crystal comes out as a metal with its U, which suits insulators: a U favours moments, and an order of charges or orbitals that would open a gap can be missed."]}, "run_times": {"this_property": ["r²SCAN+U single point with electric field gradients (24 atoms, 700 k-points, spin-polarised): 4.8 min on 16 vCPUs (Intel Xeon).", "r²SCAN+U single point with electric field gradients on a coarser k-mesh as a check (24 atoms, 320 k-points, spin-polarised): 1.7 min on 16 vCPUs (Intel Xeon).", "r²SCAN+U single point (24 atoms, 384 k-points, spin-polarised): 2.7 min on 16 vCPUs (Intel Xeon).", "Together these used 2.4 vCPU-hours."]}}